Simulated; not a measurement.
{"formula": "AlTaO4", "space_group": "Pbcn", "property": "point defect", "of": {"defect": "Mg on Al's site"}, "method": {"name": "r²SCAN supercell at one k-point, searched from several starting structures in PBEsol, corrected for its size, and set against HSE06's band edges", "program": "VASP 6.6.1, with our DFT code for the band edges and the permittivity, and pydefect 0.10.1 for the correction", "known_error": "Twenty-four acceptors' levels were 0.26 eV from measured ones on average, and mostly too deep, and localised holes were up to 0.8 eV too deep; formation energies were 0.5 eV off for Schottky and Frenkel pairs, nearly all in halides, and a like calculation of neutral oxygen vacancies was 0.8 eV off."}, "notes": ["Charges from +1 to −1 were calculated, in a supercell of 96 atoms whose images lie 9.5 Å apart. There, at one mean-value k-point, away from Γ, VASP relaxed seven defect structures with PBEsol, and then, with r²SCAN, the best at each charge that the defect held. A relaxation stops, often at its first step in the second functional, once it is predicted to gain under 4 meV more in the first or 8 meV in the second, and that gain is counted. One that runs out of steps may have up to 50 meV left. The size correction (after Kumagai and Oba) uses a static permittivity of 17 to 46 by axis.", "This Mg has no valence electron left to give once the defect's charge is −1, so at +1 the further holes are on the host's atoms, some of which may have formed a new bond. Only the nearest neighbours are listed, so longer bonds may be left out. In such a compound of Ta, HSE06's gap may be too wide as well as too narrow, and the levels' depths err with it. The edges' error also passes into the formation energies of charged states, and of those with a shallow or localised carrier.", "The remaining notes are on the crystal's structure and ground state.", "In a wide-gap oxide of Ti, V, Nb, Ta, Mo or W, the gap in r²SCAN is typically 0 to 15% below the measured edge of absorption, by our tests."], "caution": "Some of these results are doubtful; see the notes after them.", "values": {"host_band_gap_eV": 4.96, "stable_charges": [1, 0, -1], "transition_levels": [{"charges": "+1/0", "above_valence_band_eV": null, "below_conduction_band_eV": null}, {"charges": "0/-1", "above_valence_band_eV": null, "below_conduction_band_eV": null}], "formation_energy_with_fermi_level_at_valence_band_top_eV": {"+1": 1.91, "0": null, "-1": 2.84}, "formation_energy_with_fermi_level_in_mid_gap_eV": 0.36, "growth_for_these_energies": {"favours_the_defect": "most", "chemical_potentials_from_elements_at_0_K_eV": {"Mg": -5.15, "Al": -6.62}, "in_equilibrium_with": ["O₂ gas at 1000 K and 1 bar", "solid Al₂O₃ from the Materials Project", "solid MgTa₂O₆ from the Materials Project"]}, "unpaired_electrons": {"+1": 0, "0": 1, "-1": 0}}, "structure": {"cell": {"a": 4.473, "b": 11.286, "c": 4.759}, "sites": [["Al", "4c", 0, 0.0651, 0.25], ["Ta", "4c", 0, 0.3319, 0.25], ["O", "8d", 0.2261, 0.1873, 0.081], ["O", "8d", 0.2329, 0.0573, 0.5771]], "relaxed_in": "r²SCAN", "starting_structure": "a measured one from the Crystallography Open Database"}, "ground_state": {"method": "r²SCAN", "program": "our DFT code", "energy_above_hull_meV_per_atom": 0, "magnetic_order": "none"}, "notes_on_the_results": {"notes": ["Aligned by the mean electrostatic potential, HSE06's valence-band top lies 0.79 eV below r²SCAN's, and its conduction-band bottom 0.28 eV above r²SCAN's, whose gap is 3.88 eV with the supercell's settings. These values leave out spin–orbit coupling, which narrows the ground state's gap by 0.02 eV. Unless it is said below, a deep level stays put while those edges move, so its depth changes by that edge's shift.", "The charges' crossing (+1/−1) lies 0.46 eV above the valence-band top.", "At a charge of −1, it has 6 O at 1.98 to 2.03 Å, where Al had 6 O at 1.88 to 1.92 Å. At a charge of +1, it has 6 O at 1.90 to 2.03 Å, where Al had 6 O at 1.88 to 1.92 Å. At a charge of 0 the defect has the localised hole. 73% of its orbital is on one O. The O's bond to Ta, of 1.87 Å, lengthens by 0.23 Å, its bond to Al, of 1.88 Å, lengthens by 0.04 Å, and its bond to Mg, of 1.98 Å, lengthens by 0.02 Å.", "The following capture's numbers are only for information, and aren't settled, since the energy of one of its two charges isn't. At a charge of 0 the defect can capture an electron from the conduction-band bottom, which frees 4.32 eV. The atoms then move, by 3.4 amu^½ Å in mass-weighted distance, and give 1.42 eV to phonons, so the emission peaks at 2.90 eV. Of that relaxation, 0.37 eV is the correction for the cell's size, mostly for the ions' polarisation beyond it. The motion and its forces are only those within the cell. By the forces that set off that motion, the phonons' mean energy is 60 meV, and so the Huang–Rhys factor is 24. That makes the band 0.69 eV wide at half its height in the cold, and 0.76 eV at 300 K. The two states' parabolas cross 1.5 eV up, which is the classical barrier to capture without light. Any error in HSE06's gap passes into these energies.", "A hole traps itself beside it by 0.64 eV, and in the perfect crystal by 0.70 eV, so the defect hardly binds it, and the energy and levels at a charge of 0 aren't counted.", "These numbers aren't settled, and are only for information. With the Fermi level at the valence-band top, the formation energy came out at 2.20 eV at a charge of 0. A localised carrier's energy is from an orbital of the distorted cell without it, and moves with its band edge from r²SCAN to HSE06. Counted from the valence-band top, the runs put the level (+1/0) at 0.29 eV and the level (0/−1) at 0.64 eV.", "O₂ is taken as no richer than at 1000 K and 1 bar, and all else is at 0 K. With the Fermi level less than 2.12 eV below the conduction-band bottom its energy is below zero, so it would form until it had pushed the Fermi level back."]}, "run_times": {"this_property": ["Our DFT code, r²SCAN single point (24 atoms, 40 k-points): 12 s on 4 vCPUs (Intel Xeon Platinum 8259CL).", "Our DFT code, HSE06 single point with band energies (24 atoms, 30 k-points, bands at 3 k-points): 61 s on 16 vCPUs (AMD EPYC).", "Our DFT code, r²SCAN single point with band energies (24 atoms, 108 k-points, bands at 4 k-points): 14 s on 4 vCPUs (AMD EPYC).", "Our DFT code, r²SCAN DFPT Γ-point phonons, permittivity and Born charges with their ground state (24 atoms, 40 k-points, further k-points of its own for the field's response): 39 s on 16 vCPUs (AMD EPYC).", "pydefect, finite-size charge corrections, 13 runs: 2 to 4 s each on 4 vCPUs, summing to 36 s.", "Its runs, timed or not, include those on the perfect crystal, and any on an element, but not those behind its hull of competing phases."]}}